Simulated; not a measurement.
{"fragment": "SiH3SiH2", "formula": "Si2H5", "covered_by": "Me-amd*, 5 in the cell, or 3.2 a nm²", "abbreviations": {"Me-amd": "N,N'-dimethylacetamidinate, C4H9N2"}, "face": "CoSi(100)", "about": "Part of a network of reactions for the thermal atomic layer deposition of CoSi on itself. The slab was cut from the crystal at rev-vdW-DF2's lattice (a = 4.419 Å), and is 7.5 Å thick, with its lowest 50% of atoms held and Co and Si outermost. In rev-vdW-DF2 it had the lowest surface energy, by only 1 to 3%, of 29 endings of 6 low-index faces that aren't polar, each in its smallest cell, at chemical potentials midway between those of the film's equilibria with its two neighbouring solids. In rev-vdW-DF2's tests of this slab with Cl, CO and an adatom, a finer k-mesh than the energies' moved an energy of adsorption by up to 0.008 eV (0.5%), a wider cell (where the site was the same) by 0.005 eV (0.3%), and more held layers by 0.01 eV (0.7%), where the percentages are of those energies' mean size. The clean slab has no moment in rev-vdW-DF2, but r²SCAN+rVV10 has a magnetic state that is 20 meV an atom lower, which isn't used.", "method": "Plane-wave PAW DFT in our DFT code. rev-vdW-DF2 made the structures and vibrations, from starts that learned potentials proposed, and r²SCAN+rVV10, optB88-vdW and RPBE are single points on those structures. optB88-vdW is close kin to rev-vdW-DF2, so their agreement shows little. RPBE has no dispersion, so it binds large fragments too weakly, to the slab and to each other. A star marks what is adsorbed. Energies are electronic, with no zero-point energy unless they say so. PET-MAD ran with D3 dispersion. The slab is Co64Si64, with its lowest 64 atoms held, in a cell of 1.56 nm² by 25 Å, with a dipole correction. Its k-mesh is 2×2 shifted for structures and 2×2 shifted for energies, which are extrapolated from a Gaussian smearing of 0.2 eV. Each energy had a search for lower electronic states. rev-vdW-DF2's also tested for a magnet, and the other methods have spin only where it found one. In a bond or a structure the slab's atoms are marked (s) and the layer's (l), and z is from the slab's highest atom under the layer alone. Atoms count as bonded within 1.22 times the sum of their covalent radii plus 0.1 Å, and hollows of different stacking aren't told apart. Wavenumbers are with the slab held still, so by the reduced mass the stretch of a bond to one of its atoms is too low, by up to about half where that atom is much the lighter. The layer is held still too, so the stretch of a heavy atom's bond to one of its light atoms can be several times too low. The layer's copies are spectators, and whatever the equation names is added to them. Every structure has that same count, which stay whole on the slab but are arranged anew, and its energy is taken against the layer alone, as its own search arranged it, which needn't be the lowest way. What is added can squeeze the spectators into the rest of a small cell, which can cost more than on a wide face at this coverage. Only a metal atom that is added, bare or in a complex, may bond to spectators, and not if one of its ligands is their like. Any other bond to one counts as another species, and so as another step. Whether such a layer would form, or last at a process's temperature, isn't tested here.", "the_layer_alone_in_rev-vdW-DF2": {"copies_by_their_bonds": {"N to 1 Co; N to 1 Si": 5}}, "known_errors": ["Against 9 binding energies of H, O and small molecules on Ru, Rh and Ir, derived from measurements, the mean absolute error was 0.33 eV (29% of the mean size) in rev-vdW-DF2, 0.49 (43%) in r²SCAN+rVV10, 0.33 (29%) in optB88-vdW and 0.29 (25%) in RPBE. In rev-vdW-DF2, all of them were too strong. RPBE's error is mostly that of NH₃ and two alkanes, which it binds too weakly or not at all. In rev-vdW-DF2, 7 differences between them of over 0.2 eV (0.61 on average) were 25% off, and 100% had the right sign. So rev-vdW-DF2 missed our pass mark (0.2 eV and 25%, with differences under 50% off and 85% right in sign). Trends between faces are barely tested. No measured case had a halogen, a precursor or a large ligand, or was on Mo or a compound.", "That check is of clean faces. Among spectators only two values were checked, water's binding among O on Ru and CO's barrier to burning among O on Rh (with 0.44 of a layer, against the measured 0.5), and the mean absolute error was 0.18 eV (20% of the mean size) in rev-vdW-DF2, 0.33 (37%) in r²SCAN+rVV10, 0.18 (21%) in optB88-vdW and 0.27 (30%) in RPBE. These are too few for a pass.", "A lower arrangement may exist. A fragment that is no step's reactant has seldom had such a start.", "Of 161 random states and tops on covered faces, a search twice as long from another seed found one lower by over 0.1 eV for 29 (18%), by 1.12 eV at most, and only a higher one for 25. It found one for 1 of the 2 that had none.", "In 14 random cases with no spin in the narrower cells, VASP's r²SCAN+rVV10 gave the saddles' heights over their two ends within 0.008 eV of this program's on average (1.0% of their mean size), and 0.04 eV at worst."], "search": "The learned potential PET-MAD relaxed 72 starts, and then 32 changes to the lowest. Some were set aside, as it broke up (5 starts); it bonded to a spectator (5 starts); a spectator rose out of contact with the slab (2 starts). Another learned potential relaxed the lowest again. DFT relaxed 3 of the proposed structures.", "reaction": "2 SiH4(g) → SiH3SiH2* + 1.5 H2(g)", "its_energy_eV": {"covered": {"rev-vdW-DF2": -0.53, "r²SCAN+rVV10": -0.8, "optB88-vdW": -0.3, "RPBE": 0.81, "range": "1.61 eV, 264% of their mean size (0.50 eV without RPBE)", "signs": "differ, but only by RPBE's"}, "clean": {"rev-vdW-DF2": -2.43, "r²SCAN+rVV10": -2.8, "optB88-vdW": -2.12, "RPBE": -1.5}}, "rise_from_the_clean_face_eV": {"rev-vdW-DF2": 1.9, "r²SCAN+rVV10": 2.0, "optB88-vdW": 1.81, "RPBE": 2.31, "range": "0.50 eV, 25% of their mean size (0.19 eV without RPBE)", "signs": "agree"}, "in_rev-vdW-DF2": {"bonded": "Si to 2 Co and 2 Si; H to 1 Co (×2); Si to 1 Co", "bonded_on_the_clean_face": "Si to 2 Co and 3 Si; H to 1 Co (×2); Si to 1 Co and 1 Si", "bonds_to_the_slab_Å": {"Si1–Co(s)": [2.27, 2.38], "Si1–Si(s)": [2.7, 2.82], "H2–Co(s)": [1.57], "Si4–Co(s)": [2.25], "H5–Co(s)": [1.54]}, "own_bonds_Å": {"Si1–H2": 1.73, "Si1–H3": 1.5, "Si1–Si4": 2.37, "Si4–H5": 1.8, "Si4–H6": 1.5, "Si4–H7": 1.52}, "bader_charge_e": -0.06, "bader_charges_e": {"Si1": 1.07, "H2": -0.42, "H3": -0.64, "Si4": 1.58, "H5": -0.33, "H6": -0.64, "H7": -0.66}, "work_function_eV": {"the_layer_alone": 2.56, "with_it": 2.87}, "wavenumbers_cm-1": "152 165 219 278 308 416 461 492 497 584 610 660 739 865 930 1007 1683 1781 2013 2080 2137", "to_the_nearest_spectators_Å": ["H6–C(l) 2.43", "H7–H(l) 2.69", "Si4–H(l) 3.00"], "structure_Å": "Si1 0.00 0.00 1.26; H2 -1.72 -0.09 1.40; H3 0.34 -0.85 2.45; Si4 0.55 2.23 1.83; H5 1.65 3.52 1.21; H6 -0.70 2.97 2.20; H7 1.35 2.26 3.12; Co(s) 0.67 -0.80 -0.88; Si(s) -0.38 1.50 -0.96; Si(s) 2.26 0.81 -0.22; Co(s) -1.75 -0.18 -0.17; Co(s) 1.29 2.95 -0.17; C(l) -2.45 3.21 3.87; H(l) 3.08 4.10 4.03; H(l) 2.68 0.48 3.01"}, "notes": ["Some of the clean face's values are from a cell of another width."], "run_times": ["a search for a fragment's layers with the learned potential PET-MAD (248 atoms): 10,028 s on 16 vCPUs (AMD EPYC).", "anneals by molecular dynamics, and relaxations with a learned potential, and not DFT (203 atoms): 44 s on one shared H100.", "relaxations with a learned potential, and not DFT, 2 runs (203 to 210 atoms): 2 to 4 s each on one shared H100.", "rev-vdW-DF2 relaxation of a slab in our DFT code, 7 runs (203 to 210 atoms): 403 to 829 s each on 16 vCPUs (AMD EPYC, Intel Xeon).", "rev-vdW-DF2 single point on a slab in our DFT code, with a search for lower electronic states, 5 runs (203 to 210 atoms): 195 to 4,333 s each on 16 vCPUs (AMD EPYC, Intel Xeon).", "a search for a fragment's poses with the learned potential PET-MAD (135 atoms): 300 s on 16 vCPUs (AMD EPYC).", "a search for a fragment's poses among spectators with the learned potential PET-MAD (210 atoms): 1,385 s on 16 vCPUs (Intel Xeon).", "r²SCAN+rVV10 single point on a slab in our DFT code, with a search for lower electronic states, 2 runs (203 to 210 atoms): 378 to 494 s each on 16 vCPUs (Intel Xeon).", "optB88-vdW single point on a slab in our DFT code, with a search for lower electronic states, 2 runs (203 to 210 atoms): 55 to 65 s each on 16 vCPUs (AMD EPYC).", "RPBE single point on a slab in our DFT code, with a search for lower electronic states, 2 runs (203 to 210 atoms): 40 to 70 s each on 16 vCPUs (AMD EPYC, Intel Xeon).", "rev-vdW-DF2 force constants of an adsorbate by finite differences in our DFT code, 2 runs (210 atoms): 745 to 876 s each on 16 vCPUs (AMD EPYC, Intel Xeon)."]}